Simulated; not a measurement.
{"formula": "Cu2SiS3", "space_group": "Cmc2_1", "property": "second-order optical susceptibility", "method": {"name": "r²SCAN perturbation theory to third order, for the electrons at low frequency with the ions held", "program": "The DFT code for the response and 0.2.0 for the crystal's structure, with our own scripts for the figures over directions", "known_error": "In our tests on 17 crystals with gaps over 1.5 eV in r²SCAN, a main entry was typically 15% from the one measured with infrared light and at worst 3 times it, in NaNO₂, and small entries were far rougher."}, "notes": ["The response has local fields but no excitons, and keeps r²SCAN's own gap, which is about 1.8 eV on its k-mesh, though a mesh can miss the band edges.", "d is half of χ⁽²⁾, in Voigt's notation with x, y and z along a, b and c. Symmetry, and Kleinman's at low frequency, gives the entries that aren't listed, and all change sign in the inverted crystal.", "A powder's d is Kurtz and Perry's root mean square over orientations, which ignores phase matching. The largest d is a size, without its sign.", "Where copper's 3d shell is filled, it lies too high in r²SCAN, which tends to make the gap far too narrow, so the electrons' response may be several times too large.", "The remaining notes are on the crystal's structure and ground state.", "r²SCAN puts Cu's and Ag's filled d levels too high, so such a compound's gap is typically 0.6 to 1.1 eV too narrow, and can close."], "structure": {"cell": {"a": 10.91, "b": 6.352, "c": 6.043}, "sites": [["Cu", "8b", 0.1614, 0.1637, 0], ["Si", "4a", 0, 0.3309, 0.4711], ["S", "4a", 0, 0.3449, 0.8428], ["S", "8b", 0.1616, 0.1771, 0.3749]], "relaxed_in": "r²SCAN", "starting_structure": "a calculated one from the Materials Project"}, "values": {"powder_d_pm_per_V": 5.78, "largest_d_with_pump_and_harmonic_polarised_alike_pm_per_V": 10.2, "light_polarised_for_that_d": "at θ = 54° from z and φ = 0° from x", "d_pm_per_V": {"d31": -8.69, "d32": -0.69, "d33": -0.61}, "refractive_indices_for_light_polarised": {"along a": 2.776, "along b": 2.737, "along c": 2.88}, "miller_ratio_pm_per_V": 0.018}, "ground_state": {"method": "r²SCAN", "program": "dft", "energy_above_hull_meV_per_atom": 8, "magnetic_order": "none"}, "notes_on_the_results": {"notes": ["Miller's ratio is the powder's d over the cube of the mean linear susceptibility. The run bounds its own numerical error at 0.03 pm/V in an entry of d, which leaves out the errors of the cutoff and the PAW data.", "The structure was relaxed with older ones."]}, "run_times": {"this_property": ["r²SCAN DFPT Raman tensors and χ⁽²⁾ with their ground state (12 atoms, 4×4×4 k-mesh, further k-points of its own for the field's response): 5.3 min on 16 vCPUs (Intel Xeon)."]}}